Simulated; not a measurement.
{"formula": "LiTl2AsBr6", "space_group": "R-3", "property": "electric field gradients and quadrupole couplings", "method": {"name": "r²SCAN+rVV10", "program": "dft", "known_error": "In our tests on 74 crystals, 83 quadrupole couplings of various elements lay typically 10% from the measured ones, and within 25% four times in five, though small ones can be far off."}, "notes": ["The gradients are for atoms at rest. Vzz is the tensor's principal value of largest size. A coupling is the size of eQVzz/h, for the isotope's tabulated quadrupole moment Q (Stone, IAEA, INDC(NDS)-0833, 2021).", "Spin–orbit coupling is left out, which can move the gradients at and beside Tl. In our tests it moved some heavy elements' by next to nothing, and Bi's in Bi₂Se₃ by over half.", "We haven't compared a gradient at Tl with measurement, so the known error doesn't cover it.", "The remaining notes are on the crystal's structure and ground state.", "Without spin–orbit coupling, the gap in r²SCAN+rVV10 of a halide of Tl or Pb is typically about 10% too narrow."], "values": {"sites": {"Li": {"Vzz_1e21_V_per_m2": 0.007, "asymmetry": 0.0, "isotope": "7Li", "quadrupole_coupling_size_MHz": 0.007, "highest_NQR_line_MHz": 0.0035}, "Tl": {"Vzz_1e21_V_per_m2": 5.87, "asymmetry": 0.0}, "As": {"Vzz_1e21_V_per_m2": -0.038, "asymmetry": 0.0, "isotope": "75As", "quadrupole_coupling_size_MHz": 0.284, "highest_NQR_line_MHz": 0.142}, "Br": {"Vzz_1e21_V_per_m2": 29.0, "asymmetry": 0.03, "Vzz_axis": "towards a neighbouring As", "isotope": "79Br", "quadrupole_coupling_size_MHz": 216, "highest_NQR_line_MHz": 108}}}, "structure": {"cell": {"a": 7.504, "c": 17.758}, "sites": [["Li", "3a", 0, 0, 0], ["Tl", "6c", 0, 0, 0.2498], ["As", "3b", 0, 0, 0.5], ["Br", "18f", 0.0061, 0.4433, 0.2509]], "relaxed_in": "r²SCAN+rVV10", "starting_structure": "a calculated one from the Alexandria database"}, "ground_state": {"method": "r²SCAN+rVV10", "program": "dft", "energy_above_hull_meV_per_atom": 31, "magnetic_order": "none"}, "notes_on_the_results": {"notes": ["Among the atoms of Br, Vzz lies along 3 different directions.", "By Löwdin's projections, Br's p orbital along the axis of Vzz holds 1.62 electrons, and the two across it 1.88 each on average. These counts move charge from anions to cations, so they compare only between sites with like neighbours, and to about 0.03 electron. In our tests such counts followed large changes of a gradient, but not always those of about 10%.", "The remaining notes are on the crystal's structure and ground state.", "The crystal's relaxation began in space group R3 with 10 atoms in the primitive cell, and ended within 0.03 Å of the higher symmetry of space group R-3."]}, "run_times": {"this_property": ["r²SCAN+rVV10 single point with electric field gradients (10 atoms, 5×5×5 k-mesh): 34 s on 4 vCPUs (Intel Xeon).", "r²SCAN+rVV10 single point (10 atoms, 5×5×5 k-mesh): 45 s on 4 vCPUs (Intel Xeon).", "Together these used 5.3 vCPU-minutes."]}}